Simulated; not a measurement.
{"film": "amorphous SnO₂", "defect": "one added H", "series": "Added H atoms in amorphous SnO₂, from site to site", "method": "Plane-wave PAW DFT in our DFT code, at the one k-point (¼, ¼, ¼) and at the film's own fixed lattice. r²SCAN found the structures, with the middle of a smooth cutoff at 330 eV in the searches and then at 540 eV. HSE06, DD-PBE0 and HISS are single points at those structures, at 510 eV. DD-PBE0 has 1/ε∞ = 0.259 of exact exchange, by the film's calculated ε∞, and HISS is a double range-separated hybrid. An even number of electrons was relaxed without spin, and then tested for a lower magnetic state in r²SCAN, but in the hybrids only at saddles with a narrow gap. \"HSE06, relaxed\" is no single point, but has each structure converged again in HSE06. At each charge DFT relaxed starting structures about the site, and for a full shell that stayed there a learned potential proposed more. The lowest form at the site was taken, which needn't be the lowest in the cell. Where hops were searched, it then settled, step by step, into any lower minimum that it reaches with its electrons kept, either over less than 0.2 eV or, if that minimum is no hop away, by a way no higher than its lowest hop. Values are for the settled form unless they say otherwise. H was searched throughout one sphere, of radius 3.5 Å about an O, so its forms lie at different places. At +1 it's a hydroxyl. At −1 it was searched as H⁻ on metal, and separately as a hydroxyl beside two electrons that metals trap within 4.2 Å of the H, and a level takes the lower of those in each method unless it says otherwise. That second search mostly began by drawing two metals together as the O between them made way, or by making room for a lone pair on any Sn, Sb or Ge. It had no learned potential, hops or settling, so how fast its form arises is unknown, and charge 0 wasn't started from it. A formation energy has the Fermi level at the conduction edge, counts O from ½O₂ and H from ½H₂ at rest, and has Kumagai and Oba's correction for a charge's images. A level (q/q′) is the Fermi level at which those charges tie. Levels are counted from the same method's conduction edge in the perfect cell, with its atoms at rest, so a negative one is in the gap and a positive one in the band. That edge is at Γ, from a 2×2×2 mesh. Electrons that spread over more than a quarter of the atoms are the band's, and give no value. Atoms' shares and charges, lengths and harmonic wavenumbers are r²SCAN's. A free energy adds the ideal gas and three modes for each atom that comes or goes, and no other change in the film's vibrations or edges. To see whether the glass itself had relaxed, each full shell's form was undone, with any missing O put back in the best of up to 25 holes. A form one hop away wasn't, and may include such a gain. It's the end of one of the lowest few hops, and others may end lower. A metal counts as bonded to O and to H within 2.6 and 2.35 Å for Sn. A bond to O is broken or made if it passes that by 0.15 Å on both sides. Coordinates are in Å from the O, the vacant site, the H or the middle of two H.", "film's_making": "The film is modelled by 6 cubic and periodic cells of 156 atoms, with no surface and no hydrogen of their own. They're fully oxidised (Sn at +4), so no cation dopes them, and they have no carriers. A learned potential cooled each from a melt, at 30 K/ps from 1,900 to 700 K, at no pressure. r²SCAN relaxed the cells to zero pressure, though a cube keeps a shear stress, mostly of 1 to 2 GPa, and aged them: it put a vacancy (neutral, and +2) or a proton at each O, or a hydride beside each metal atom, relaxed, undid that and relaxed again, and kept forms that were over 0.04 eV lower with no O–O or metal–metal bond. A wider search can still find lower ones. A sputtered or ALD film isn't made so, and its structure may differ.", "known_errors": "A random sample of defects was repeated, across some tens of amorphous oxides of In or Sn with various other cations. At the same structures, 34 r²SCAN levels differed in VASP by 0.03 eV, and 70 formation energies by 0.05 (root mean squares; 2 and 4% of the gap). From each method's conduction edge, 136 levels lay on average 0.53 eV higher in r²SCAN than in the RPA with G₀W₀'s edge, and 0.38 higher in HSE06 (20 and 14% of G₀W₀'s gap). DD-PBE0's and HISS's differed from the RPA's by 2 and 4% of it (root mean squares), though their gaps are 19 and 23% wider. None of those was a one-electron level, or that of a hydroxyl's own search. At 16 sites in ten oxides with other cations than In, Ga and Zn, about 50% more starts were added to r²SCAN's search for a hydroxyl at −1. Fourteen kept their energy within 0.05 eV. One came out 0.09 eV higher, and one 0.74 lower, which lowers its level by about a third of r²SCAN's gap. The following tests are of the same methods in amorphous In–Ga–Zn oxides. At 34 sites r²SCAN's search was repeated with twice the effort and another seed. Of their 60 forms, 49 kept their energy within 0.05 eV. Seven came out lower, by up to 0.4 eV (about 30% of r²SCAN's gap), and four higher, by up to 0.75. Forms in five compositions were relaxed again in cells eight times as large, in r²SCAN at the lower cutoff and with no new search. Some bare vacancies then gave their electrons to the band, and fell by 0.4 to 1.5 eV (30% of r²SCAN's gap or more), so the small cell can hold forms that a film wouldn't. They were all three neutral ones whose filled level lay within 0.3 eV of the conduction edge, three of 13 from there to 0.7, and seven of nine at +1 within 0.6, but none of 13 deeper forms. With electrons kept at the defect, 39 levels moved by 0.05 eV (root mean square; 4% of that gap), and 81 formation energies by 0.06, but 20 others, in which more than five atoms move over 0.5 Å, by 0.18 (15%). Those tests were made before the hydroxyl was searched at −1. With about twice the starts its energy stayed within 0.05 eV at 17 of 24 sites, fell at six, by up to 0.3 eV (about 25% of r²SCAN's gap), and rose at one, by 0.4. A site then also starts from the whole cell's other minima, which lowered about one in eight, by a median of 0.3 eV and up to 1.2. Others may be missed by as much. In cells eight times as large, 20 forms with two electrons trapped beside one H were relaxed again too. Five of the nine whose filled level lay over r²SCAN's conduction edge or within 0.3 eV of it gave them to the band, but none of 11 deeper ones. With their electrons kept, their levels moved by 0.05 eV (root mean square; 3% of r²SCAN's gap). With the hydroxyl, 13 r²SCAN levels differed in VASP by 0.02 eV (2% of the gap), and 11 lay on average 0.57 eV over the RPA's, HSE06's 0.36 over, DD-PBE0's 0.04 under and HISS's 0.06 over (19, 12, 1 and 2% of G₀W₀'s gap). The correction for images puts its whole charge at the H, which by a model of two point charges lowers its level by about 0.02 eV.", "lab_check": "Nothing that this method gives for defects in this film has been checked against measurements. Against six measured amorphous oxides with Sn or Mg, HSE06's gaps were on average 31% too narrow, and HISS's and DD-PBE0's 12 and 15% off (root mean squares). What follows is of the same method in oxides of In, Ga and Zn alone. We found no measured thermodynamic level or formation energy of this defect in an amorphous film, so those and their trends with composition are unchecked. r²SCAN and HSE06 make H a shallow donor in crystalline ZnO, In₂O₃ and β-Ga₂O₃, as H or muonium is observed to be, while DD-PBE0 and HISS put its (+1/−1) level 0.3 eV under β-Ga₂O₃'s conduction edge. In dense amorphous InGaZnO₄ each method makes the lowest H⁺ stabler than the lowest H⁻ up to the conduction edge, in all eight cells, and in HSE06 no neutral atom was stable at any of 58 sites, as measured carriers and muons imply. A hydroxyl beside two trapped electrons, which was searched after that check, is stabler than the cell's lowest H⁺ at the edge in one of them in DD-PBE0 and HISS, and in none in r²SCAN or HSE06. With no bar set, H⁻'s filled level there (at the 50 or so sites where it stood out from the valence band) was on average 27% shallower in HSE06 than a measured state that grows with H but may be OH's, and 3 to 6% deeper in HISS and DD-PBE0. Five of hydrogen's harmonic wavenumbers in crystalline ZnO and In₂O₃ were 5.3% from measured ones in r²SCAN (root mean square, with the stretches' anharmonicity taken out), which just misses our bar of 5%. HSE06's gap of amorphous InGaZnO₄ is 21% under measured ones, and DD-PBE0's and HISS's are 8 to 9% over.", "cell": {"atoms": "Sn52 O104", "side_Å": 12.57, "film's_density_g/cm³": 6.41}, "site": "cell 5, site 112, an O that was chosen at random, apart from its cell's others", "cell's_gap_eV": {"r²SCAN": 1.01, "HSE06": 2.04, "DD-PBE0": 2.82, "HISS": 3.04, "HSE06, relaxed": 2.14}, "calculated_static_permittivity_in_the_correction": 13.4, "charges": [{"charge": "+1", "starting_structures": "58, of which 14 went to another place or bonding", "hydrogen_is": "a hydroxyl", "hydrogen": [{"nearest_O_Å": 0.983, "next_O_Å": 1.77, "between_those_O_Å": 2.64, "nearest_O's_metals": "Sn at 2.04 Å (6 O), Sn at 2.05 Å (5 O)", "Bader_charge_e": 0.64}], "from_the_chosen_site_Å": 3.37, "film's_change": {"furthest_move": "O by 1.50 Å", "move_over_0.5_Å": "8 O and 3 Sn", "bonds_broken": "6 Sn–O", "bonds_made": "3 Sn–O"}, "atoms_within_3.5_Å_xyz": "H 0.00 0.00 0.00; O 0.83 0.00 0.53; O -1.15 1.00 -0.91; O -0.71 -2.09 0.50; Sn 1.73 1.81 0.18; Sn 1.38 -1.86 1.16; O 1.25 1.52 -1.78; O -1.65 0.52 2.02; Sn -2.58 1.07 0.40; O 1.51 -2.40 -0.92; O 0.26 2.91 1.03; Sn -0.72 1.56 -2.74; O -0.80 -1.78 -2.73; Sn -0.30 -3.15 -1.37", "H's_wavenumbers_cm⁻¹": [3387, 1082, 731], "formation_energy_eV": {"r²SCAN": -1.83, "HSE06": -1.74, "DD-PBE0": -1.4, "HISS": -1.36, "HSE06, relaxed": -1.64}, "of_which_the_images'_correction_in_r²SCAN_eV": 0.06}, {"charge": "0", "searched_without": "any start from the hydroxyl beside trapped electrons, which with one electron may be a form too, and the lowest", "starting_structures": "2, of which 2 gave electrons to the conduction band", "no_form": "r²SCAN found none here, and the hybrids weren't tried."}, {"charge": "−1", "searched_as": "H⁻ on metal", "starting_structures": "45, of which 6 went to another place or bonding and 19 gave electrons to the conduction band", "hydrogen_is": "a hydroxyl", "hydrogen": [{"nearest_O_Å": 0.994, "next_O_Å": 2.65, "between_those_O_Å": 3.02, "nearest_O's_metals": "Sn at 2.12 Å (6 O), Sn at 2.13 Å (6 O)", "Bader_charge_e": 0.48}], "trapped_electrons": {"of_the_highest_filled_level": "Sn with 5 O has 21% (and gains 0.82 e)"}, "from_the_chosen_site_Å": 2.84, "film's_change": {"furthest_move": "O by 0.69 Å", "move_over_0.5_Å": "2 O and 1 Sn", "bonds_made": "2 Sn–O"}, "atoms_within_3.5_Å_xyz": "H 0.00 0.00 0.00; O 0.10 -0.97 0.19; Sn -0.11 2.17 -0.61; Sn 1.06 -1.60 -1.59; Sn -1.56 -1.26 1.49; O -2.44 0.50 0.89; O -0.76 -1.06 -2.44; O -0.69 0.23 2.72; O 2.82 -0.46 -0.22; Sn 2.60 0.91 1.23; O 2.10 2.22 -0.15; O -2.05 1.75 -1.64; O 0.97 1.90 -2.47; O -0.23 2.80 1.69; O 2.08 -0.62 2.53", "H's_wavenumbers_cm⁻¹": [3062, 1160, 540], "trapped_electrons'_Kohn–Sham_level_eV": {"r²SCAN": 0.2, "HSE06": -0.17, "DD-PBE0": -0.85, "HISS": -0.51, "HSE06, relaxed": -0.49}, "formation_energy_eV": {"r²SCAN": 0.95, "HSE06": 0.67, "DD-PBE0": 0.36, "HISS": 0.4, "HSE06, relaxed": 0.61}, "of_which_the_images'_correction_in_r²SCAN_eV": 0.08, "to_add_for_a_free_energy_eV": {"for its H, against 0.05 bar of H₂": {"100 °C": 0.41}}}, {"charge": "−1", "searched_as": "a hydroxyl beside two trapped electrons", "starting_structures": "123, of which 71 gave electrons to the conduction band, 14 went to another place or bonding and 9 trapped their charge elsewhere in the film", "hydrogen_is": "a hydroxyl", "hydrogen": [{"nearest_O_Å": 0.984, "next_O_Å": 1.81, "between_those_O_Å": 2.77, "nearest_O's_metals": "Sn at 2.13 Å (5 O), Sn at 2.30 Å (6 O)", "Bader_charge_e": 0.6}], "trapped_electrons": {"in_a_bond_or_lone_pair_whose_level_is_mixed_with_r²SCAN's_highest_valence_state,_or_lies_under_it": "Sn with 3 O (and gains 0.79 e), Sn with 5 O (and gains 0.31 e)", "closest_of_those_metals": "Sn–Sn at 2.99 Å, against 3.47 in the perfect film"}, "from_the_chosen_site_Å": 3.31, "film's_change": {"furthest_move": "O by 2.39 Å", "move_over_0.5_Å": "2 O", "bonds_broken": "1 Sn–O", "bonds_made": "1 Sn–O"}, "atoms_within_3.5_Å_xyz": "H 0.00 0.00 0.00; O 0.01 0.30 -0.94; O -0.24 -0.13 1.79; O -0.62 2.40 0.36; O 2.42 -0.77 0.14; Sn -1.94 0.97 -1.45; Sn 0.68 1.63 1.93; O 0.29 -2.68 0.33; Sn 0.95 2.39 -1.18; Sn 1.82 -2.19 -1.00; Sn 0.17 -2.05 2.39; O 1.97 2.46 0.65; O -2.03 -2.09 -1.46; O -0.71 2.47 -2.30; O -1.35 0.05 -3.17; Sn -3.20 0.64 1.23; O 0.84 -2.02 -2.72", "H's_wavenumbers_cm⁻¹": [3348, 1064, 931], "trapped_electrons'_Kohn–Sham_level_eV": {"HSE06": -1.56, "DD-PBE0": -2.31, "HISS": -2.26, "HSE06, relaxed": -1.66}, "formation_energy_eV": {"r²SCAN": -0.09, "HSE06": -0.21, "DD-PBE0": -0.55, "HISS": -0.51, "HSE06, relaxed": -0.26}, "of_which_the_images'_correction_in_r²SCAN_eV": 0.09, "to_add_for_a_free_energy_eV": {"for its H, against 0.05 bar of H₂": {"100 °C": 0.45}}, "relaxed_at_+1,_in_r²SCAN_at_the_lower_cutoff": {"over_the_form_given_at_+1_eV": 0.5, "film's_furthest_atom_from_its_first_place_Å": 1.69}}], "level_(+1/−1)_from_the_conduction_edge_eV": {"r²SCAN": 0.87, "HSE06": 0.76, "DD-PBE0": 0.43, "HISS": 0.43, "HSE06, relaxed": 0.69}, "that_level_with_each_form_at_−1_eV": {"searched as H⁻ on metal": {"r²SCAN": 1.39, "HSE06": 1.21, "DD-PBE0": 0.88, "HISS": 0.88, "HSE06, relaxed": 1.13}, "searched as a hydroxyl beside two trapped electrons": {"r²SCAN": 0.87, "HSE06": 0.76, "DD-PBE0": 0.43, "HISS": 0.43, "HSE06, relaxed": 0.69}}, "stable_charge_at_the_conduction_edge,_before_any_hop": {"r²SCAN": "+1", "HSE06": "+1", "DD-PBE0": "+1", "HISS": "+1", "HSE06, relaxed": "+1"}, "those_methods_agree_on_it": true, "notes": ["At charge +1, the film doesn't go back once the defect is undone, but in r²SCAN stays 0.26 eV over where it began.", "In the first form at −1, in r²SCAN and HSE06, the highest filled level lies over the conduction edge or within 0.3 eV of it, so in a larger cell the band may take its electrons.", "In the first form at −1, it settled outside the places or the bonding that were searched, and the values are for where it went.", "In the first form at −1, r²SCAN's search found a way under 0.2 eV high on which it gives electrons to the conduction band.", "In the first form at −1, the film doesn't go back once the defect is undone, but in r²SCAN stays 0.13 eV over where it began.", "In the second form at −1, the film doesn't go back once the defect is undone, but in r²SCAN stays 0.27 eV over where it began."], "note_on_the_runs": "A run of rough relaxations has up to four, with the time of all and the steps of the longest.", "run_times": ["rough r²SCAN relaxations of a search, in our DFT code, 68 runs (156 to 157 atoms): 65 to 2,706 s each on 4 vCPUs (AMD EPYC, Intel Xeon).", "relaxations with a learned potential, and not DFT, 2 runs (157 atoms): 6 to 8 s each on one shared H100.", "r²SCAN relaxation and single point, in our DFT code, 7 runs (156 to 157 atoms): 126 to 733 s each on 8 vCPUs (AMD EPYC, Intel Xeon).", "single points in HSE06, DD-PBE0, HISS, with the search for lower states, in our DFT code, 4 runs (156 to 157 atoms): 37 to 60 s each on one H100.", "HSE06 relaxation and single point, in our DFT code, 4 runs (156 to 157 atoms): 21 to 25 s each on one H100.", "r²SCAN force constants by finite differences, in our DFT code, 3 runs (157 atoms): 275 to 632 s each on 8 vCPUs (AMD EPYC, Intel Xeon).", "the molecule H₂ in each method, in our DFT code (2 atoms): 61 s on one H200.", "single points in r²SCAN, HSE06, DD-PBE0, HISS, with the search for lower states, in our DFT code (156 atoms): 104 s on one H100.", "single points in HSE06, with the search for lower states, in our DFT code (156 atoms): 41 s on one H100."]}